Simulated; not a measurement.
{"formula": "IrPt2Ga8", "space_group": "C2/m", "property": "plasma frequency and Fermi velocity", "method": {"name": "r²SCAN", "program": "The DFT code and BoltzTraP2 26.3.1", "known_error": "In our tests on 28 metals, its plasma frequencies missed the measured ones by 13% in the median and were mostly too high, most of all in the magnets Fe and FeSn, at 1.7 and 2.6 times the measured."}, "notes": ["BoltzTraP2 interpolated the bands from 2691 irreducible k-points. The sums over the Fermi surface are at 300 K, without spin–orbit coupling. The plasma frequency is Drude's, unscreened. All electrons are taken to have one mean free path λ, which isn't calculated. Correlations that make electrons heavier are left out."], "values": {"plasma_frequency_eV": 4.55, "rms_fermi_velocity_1e5_m_per_s": 7.19, "resistivity_times_mean_free_path_1e-16_ohm_m2": 18.2, "lowest_plasma_frequency_eV": 3.92, "highest_plasma_frequency_eV": 5.37, "resistivity_times_mean_free_path_along_best_axis_1e-16_ohm_m2": 14.1, "resistivity_times_mean_free_path_along_worst_axis_1e-16_ohm_m2": 22.2}, "structure": {"cell": {"a": 19.333, "b": 3.12, "c": 6.117, "beta": 103.11}, "sites": [["Ir", "2a", 0, 0, 0], ["Pt", "4i", 0.3352, 0, 0.3534], ["Ga", "4i", 0.0991, 0, 0.3434], ["Ga", "4i", 0.1404, 0, 0.9611], ["Ga", "4i", 0.2756, 0, 0.7097], ["Ga", "4i", 0.4683, 0, 0.2936]], "relaxed_in": "r²SCAN", "starting_structure": "a calculated one from the Alexandria database"}, "ground_state": {"method": "r²SCAN", "program": "dft", "energy_above_hull_meV_per_atom": 91, "magnetic_order": "none"}, "notes_on_the_results": {"notes": ["The plasma frequency is 5.37 eV at 17° from [101], 4.23 at 22° from c and 3.92 along b, with a root mean square of 4.55. On their own k-mesh, these sums have 0.25 states per eV and atom at the Fermi level.", "The resistivity times λ is 14.1 × 10⁻¹⁶ Ω m² at 18° from [101], 20.6 at 23° from c and 22.2 along b, with a harmonic mean of 18.2."]}, "run_times": {"this_property": ["r²SCAN single point with band energies, 8 runs (11 atoms, 315 k-points): from 16 s (bands at 138 k-points) to 32 s (bands at 1,345 k-points) on 16 vCPUs (AMD EPYC), summing to 3.2 min.", "BoltzTraP2, band interpolation and Boltzmann transport, 4 runs (11 atoms, 5 bands): from 6 s (138 irreducible k-points) to 42 s (2,691 irreducible k-points) on 4 vCPUs (AMD EPYC), summing to 67 s.", "Together these used 56 vCPU-minutes."]}}